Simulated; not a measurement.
{"formula": "C8H4B2S6", "space_group": "P2_1/c", "property": "spin–orbit splittings at the band edges", "method": {"name": "r²SCAN with spin–orbit coupling", "program": "dft", "known_error": "In our tests on 11 semiconductors with no atom heavier than tellurium, r²SCAN's split-off energies were typically 5% under the measured ones (in Carrier and Wei, arXiv:cond-mat/0403409), while its gaps are usually too narrow, and its spin splittings have had only one test against measurement (Sakano et al., arXiv:1205.3005)."}, "notes": ["The bands, and so the gap, were made self-consistent with spin–orbit coupling, with no atom moved.", "The crystal has an inversion, which with time reversal keeps every level twofold, so no band's spins are split.", "Coordinates of k are in the reciprocal axes of the conventional cell.", "The remaining notes are on the crystal's structure and ground state.", "In a crystal of molecules, the gap in r²SCAN+rVV10 was typically 35 to 45% narrower than by G₀W₀ in our tests."], "structure": {"cell": {"a": 13.534, "b": 7.454, "c": 5.833, "beta": 89.55}, "sites": [["C", "4e", 0.148, 0.0644, 0.469], ["C", "4e", 0.1948, 0.5831, 0.5994], ["C", "4e", 0.2478, 0.0386, 0.4462], ["C", "4e", 0.2748, 0.5454, 0.7342], ["H", "4e", 0.1077, 0.1255, 0.609], ["H", "4e", 0.1928, 0.6459, 0.4325], ["B", "4e", 0.441, 0.001, 0.4596], ["S", "4e", 0.0878, 0.516, 0.733], ["S", "4e", 0.3425, 0.089, 0.6357], ["S", "4e", 0.4004, 0.5837, 0.6874]], "relaxed_in": "r²SCAN+rVV10", "starting_structure": "a measured one from the Crystallography Open Database"}, "values": {"r²SCAN_gap_without_the_coupling_eV": 2.44, "r²SCAN_gap_with_the_coupling_eV": 2.44, "valence_top_at": "Γ", "conduction_bottom_at": "zone-boundary point k = (0.5, 0, 0)", "valence_spin_splitting_meV": 0, "valence_spin_splitting_coefficient_α_eV_Å": 0, "conduction_spin_splitting_meV": 0, "conduction_spin_splitting_coefficient_α_eV_Å": 0}, "ground_state": {"method": "r²SCAN+rVV10", "program": "dft", "energy_above_hull_meV_per_atom": 234, "magnetic_order": "none"}, "notes_on_the_results": {"notes": ["Without the coupling, neither edge is a threefold level that lies clear of the other bands, so no split-off energy is given."]}, "run_times": {"this_property": ["r²SCAN single point (40 atoms, 18 k-points): 21 s on 4 vCPUs (Intel Xeon).", "r²SCAN single point (40 atoms, 72 k-points): 20 s on 16 vCPUs (Intel Xeon).", "r²SCAN single point with band energies, 2 runs (40 atoms, 18 k-points): 13 s (bands at 21 k-points) and 34 s (bands at 56 k-points) on 16 vCPUs (Intel Xeon).", "r²SCAN+SOC single point with band energies (40 atoms, 18 k-points, with a search for the band edges over many further k-points): 27 s on 16 vCPUs (Intel Xeon).", "Together these used 26 vCPU-minutes."]}}